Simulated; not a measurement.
{"formula": "LiGe", "space_group": "I4_1/a", "property": "plasma frequency and Fermi velocity", "method": {"name": "r²SCAN", "program": "The DFT code and BoltzTraP2 26.3.1", "known_error": "In our tests on 28 metals, its plasma frequencies missed the measured ones by 13% in the median and were mostly too high, most of all in the magnets Fe and FeSn, at 1.7 and 2.6 times the measured."}, "notes": ["BoltzTraP2 interpolated the bands from 791 irreducible k-points. The sums over the Fermi surface are at 300 K, without spin–orbit coupling. The plasma frequency is Drude's, unscreened. All electrons are taken to have one mean free path λ, which isn't calculated. Correlations that make electrons heavier are left out."], "caution": "Some of these results are doubtful; see the notes after them.", "values": {"plasma_frequency_eV": 1.17, "rms_fermi_velocity_1e5_m_per_s": 4.05, "resistivity_times_mean_free_path_1e-16_ohm_m2": 156, "lowest_plasma_frequency_eV": 1.09, "highest_plasma_frequency_eV": 1.2, "resistivity_times_mean_free_path_along_best_axis_1e-16_ohm_m2": 147, "resistivity_times_mean_free_path_along_worst_axis_1e-16_ohm_m2": 178}, "structure": {"origin_choice": 2, "cell": {"a": 9.741, "c": 5.757}, "sites": [["Li", "16f", 0.0796, 0.115, 0.428], ["Ge", "16f", 0.1072, 0.0516, 0.891]], "relaxed_in": "r²SCAN", "starting_structure": "a measured one from the Crystallography Open Database"}, "ground_state": {"method": "r²SCAN", "program": "dft", "energy_above_hull_meV_per_atom": 0, "magnetic_order": "none"}, "notes_on_the_results": {"notes": ["The plasma frequency is 1.20 eV in the ab plane and 1.09 along c, with a root mean square of 1.17. On their own k-mesh, these sums have 0.054 states per eV and atom at the Fermi level.", "The resistivity times λ is 147 × 10⁻¹⁶ Ω m² in the ab plane and 178 along c, with a harmonic mean of 156.", "In this method it has few carriers, whose number rests on a slight overlap of the bands, so these figures are only rough."]}, "run_times": {"this_property": ["r²SCAN single point with band energies, 7 runs (16 atoms, 160 k-points): from 7 s (bands at 42 k-points) to 32 s (bands at 791 k-points) on 16 vCPUs (AMD EPYC), summing to 1.9 min.", "BoltzTraP2, band interpolation and Boltzmann transport, 4 runs (16 atoms, 5 bands): from 3 s (42 irreducible k-points) to 5 s (791 irreducible k-points) on 4 vCPUs (AMD EPYC), summing to 14 s.", "Together these used 32 vCPU-minutes."]}}